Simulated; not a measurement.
{"formula": "Ca4ZrTi3Si4O20", "space_group": "P-1", "property": "surface energy and band edges", "of": {"face": "(1 1 -2)", "termination": "4 O, with 4 O at 0.46 Å and Ca4ZrTi3Si4O4 at 1.09 Å beneath it as cut"}, "method": {"name": "r²SCAN on a slab, with HSE06 for the band edges that are marked so", "program": "dft", "known_error": "In our tests on ten faces, ionisation energies were on average 0.4 eV off in HSE06 and 0.8 in r²SCAN, and up to 1.1 and 1.7 too low (MgO), and seven faces' affinities 0.3 and 0.4 eV off on average, and up to 0.9 and 1.2; the surface energy is untested."}, "notes": ["The band edges are the crystal's own, and leave out the face's states in the gap.", "The cut breaks 6.4 Ca–O (2.41 to 2.44 Å), 4.8 Ti–O (1.99 to 2.01 Å) and 1.6 Zr–O (2.09 Å) bonds per nm², for the two new faces together.", "The slab is bare and stoichiometric. A learned potential (PET-OMat) chose its cut and starting positions, from which r²SCAN relaxed it, with its middle held. A reconstruction may have been missed.", "The remaining notes are on the crystal's structure and ground state.", "In a wide-gap oxide of Ti, V, Nb, Ta, Mo or W, the gap in r²SCAN is typically 0 to 15% below the measured edge of absorption, by our tests."], "structure": {"cell": {"a": 5.425, "b": 5.526, "c": 13.159, "alpha": 92.05, "beta": 92.8, "gamma": 106.16}, "sites": [["Ca", "2i", 0.0343, 0.6913, 0.372], ["Ca", "2i", 0.4828, 0.811, 0.1501], ["Zr", "1a", 0, 0, 0], ["Ti", "1h", 0.5, 0.5, 0.5], ["Ti", "2i", 0.2501, 0.2476, 0.2541], ["Si", "2i", 0.1946, 0.5588, 0.8676], ["Si", "2i", 0.3065, 0.9455, 0.62], ["O", "2i", 0.0901, 0.5037, 0.1937], ["O", "2i", 0.0954, 0.9541, 0.7047], ["O", "2i", 0.2185, 0.059, 0.1334], ["O", "2i", 0.2135, 0.3379, 0.9433], ["O", "2i", 0.2453, 0.6764, 0.5542], ["O", "2i", 0.2576, 0.8277, 0.932], ["O", "2i", 0.2901, 0.1719, 0.5461], ["O", "2i", 0.3023, 0.4417, 0.3771], ["O", "2i", 0.4003, 0.5462, 0.7816], ["O", "2i", 0.4125, 0.9919, 0.3172]], "relaxed_in": "r²SCAN", "starting_structure": "a calculated one from the Materials Project", "slab": {"atoms": 192, "thickness_A": 18.1, "surface_cell": {"a": 8.75, "b": 14.29, "gamma": 89.1}}}, "values": {"surface_energy_J_per_m2": 0.81, "ionisation_energy_eV": 7.39, "electron_affinity_eV": 3.81, "ionisation_energy_hse06_eV": 8.17, "electron_affinity_hse06_eV": 3.32, "gap_at_face_eV": 2.88, "filled_surface_states_above_valence_top_eV": 0.71, "tensile_surface_stress_averaged_over_directions_N_per_m": 2.1, "outer_atoms_move_out_from_slab_middle_A": {"O": {"least": -0.21, "greatest": 0.1}}}, "ground_state": {"method": "r²SCAN", "program": "dft", "energy_above_hull_meV_per_atom": 6, "magnetic_order": "none"}, "run_times": {"this_property": ["The learned potential PET-OMat, first guess at the structure, which DFT may not use (32 atoms): 9 s on 4 vCPUs (Intel Xeon).", "The learned potential PET-OMat, screening and relaxations of candidate slabs, 4 runs: from 2.0 min (at most 128 atoms, 1 face) to 17 min (at most 128 atoms, 17 faces) on 16 vCPUs (Intel Xeon), summing to 27 min.", "r²SCAN relaxation in a fixed cell (128 atoms, 4 k-points, cell with vacuum, 7 steps): 1.8 min on 16 vCPUs (AMD EPYC).", "r²SCAN single point, 2 runs: 32 s (32 atoms, 48 k-points) and 2.1 min (128 atoms, 6 k-points, cell with vacuum) on 4 vCPUs (Intel Xeon 6975P-C).", "r²SCAN relaxation in a fixed cell, 5 runs (cell with vacuum): from 74 s (96 atoms, 6 k-points, 7 steps) to 3.9 min (192 atoms, 4 k-points, 7 steps) on 16 vCPUs, summing to 9.8 min.", "r²SCAN single point, 9 runs: from 11 s (32 atoms, 40 k-points) to 3.3 min (192 atoms, 6 k-points, cell with vacuum) on 16 vCPUs, summing to 8.8 min.", "r²SCAN single point with band energies, 4 runs: from 4 s (32 atoms, 24 k-points, bands at 1 k-point) to 6.8 min (160 atoms, 8 k-points, bands at 22 k-points, cell with vacuum) on 16 vCPUs, summing to 15 min.", "r²SCAN single point with band energies (32 atoms, 18 k-points, bands at 1 k-point): 24 s on 4 vCPUs (Intel Xeon).", "HSE06 single point with band energies (32 atoms, 18 k-points, bands at 6 k-points): 46 s on 16 vCPUs (Intel Xeon).", "HSE06 single point, 2 runs (cell with vacuum): 82 s (128 atoms, 2 k-points) and 2.9 min (96 atoms, 3 k-points) on 16 vCPUs.", "Together these used 18 vCPU-hours.", "These runs were for 3 cuts of its faces together."]}}